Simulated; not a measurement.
{"formula": "RbMnAs2O7", "space_group": "P-1", "property": "orbital make-up of the electronic states", "method": {"name": "r²SCAN+U (U = 1.7 eV on Mn), with Löwdin's projections of the states", "program": "our DFT code", "known_error": "In our tests on eleven compounds of Cr to Ni, VASP's U, which acts on other orbitals than our DFT code's, gave the d states 1 to 9 points more of the valence edge, in one made the lowest empty state another band's, and moved the d states' centre up by up to 0.4 eV and the anion's p down by up to 0.6 in the five where those were compared, while another choice of orbitals often changes a share by 10 to 60% of itself."}, "notes": ["Our DFT code projects the states on free atoms' orbitals, made orthogonal by Löwdin's method, and our own script averages over energy, so counts and shares are approximate.", "A shell's centre is the mean energy of the middle 80% of its filled states, over all its element's atoms, and its marks are the means around their 10% and 90% points. Its count includes its share of the bonds, so a formally empty shell has one too.", "What a shell has below the lowest energy that is counted, as in the 2s bands of N, O and F, is left out, so its count can be short.", "Energies are from the valence-band top, and states are counted down to −12 eV, or −17 for Rb 4p and As 4s. A shell may have gaps between its marks, so its centre is a mean and needn't be a level. Weight in a distant band can pull a mark far out, and the centre too.", "The U lowers the filled states of the shell that it acts on and raises the empty ones, so these figures depend on its size.", "The shares of the highest filled and the lowest empty state are means over any states that are degenerate with them. Those within 0.3 eV can differ, since a flatter band nearby can outweigh that state.", "The rest of the states lies in shells that aren't named, such as most elements' outer s, or in no orbital, as between the atoms. Most metals' empty p shells aren't projected on, so their neighbours' counts and shares take in part of that weight.", "These states are calculated without spin–orbit coupling, which would split Rb 4p.", "The remaining notes are on the crystal's structure and ground state.", "In our tests on oxides, the gap in r²SCAN with a U missed measured ones by 0.5 eV on average, and was about as often too wide as too narrow.", "r²SCAN+U can choose the wrong magnetic order, or give one to a crystal that really has none."], "caution": "The crystal's structure or ground state is in some doubt; see the notes after the results.", "structure": {"cell": {"a": 6.286, "b": 6.361, "c": 8.724, "alpha": 96.4, "beta": 102.11, "gamma": 103.28}, "sites": [["Rb", "1a", 0, 0, 0], ["Rb", "1b", 0, 0, 0.5], ["Mn", "2i", 0.3825, 0.6883, 0.2281], ["As", "2i", 0.1695, 0.4739, 0.8079], ["As", "2i", 0.4883, 0.2421, 0.3341], ["O", "2i", 0.0934, 0.6843, 0.2737], ["O", "2i", 0.2272, 0.6277, 0.6558], ["O", "2i", 0.2142, 0.6463, 0.973], ["O", "2i", 0.3218, 0.2864, 0.81], ["O", "2i", 0.3288, 0.3778, 0.2226], ["O", "2i", 0.4297, 0.9976, 0.2188], ["O", "2i", 0.4522, 0.2397, 0.5155]], "relaxed_in": "r²SCAN+U (U = 1.7 eV on Mn)", "starting_structure": "a guess, made by putting other elements into another crystal's structure, and relaxing or resizing it with learned potentials"}, "values": {"filled_shells": {"Rb 4p": {"electrons_per_atom": 6.0, "centre_eV": -8.95, "lower_mark_eV": -9.2, "upper_mark_eV": -8.5}, "Mn 3d": {"electrons_per_atom": 4.8, "centre_eV": -3.38, "lower_mark_eV": -5.8, "upper_mark_eV": -0.8}, "As 4s": {"electrons_per_atom": 0.5, "centre_eV": -9.32, "lower_mark_eV": -10.2, "upper_mark_eV": -6.6}, "As 4p": {"electrons_per_atom": 1.2, "centre_eV": -5.33, "lower_mark_eV": -7.4, "upper_mark_eV": -2.5}, "O 2p": {"electrons_per_atom": 5.0, "centre_eV": -3.06, "lower_mark_eV": -6.7, "upper_mark_eV": -1.2}}, "shares_within_0.3_eV_of_the_valence_band_top_percent": {"O 2p": 52, "Mn 3d": 40, "As 4p": 2, "As 4s": 1, "the rest": 6}, "shares_within_0.3_eV_of_the_conduction_band_bottom_percent": {"Mn 3d": 57, "O 2p": 30, "As 4p": 2, "As 4s": 2, "the rest": 9}, "shares_of_the_highest_filled_state_percent": {"O 2p": 53, "Mn 3d": 39, "As 4p": 1, "As 4s": 1, "the rest": 6}, "shares_of_the_lowest_empty_state_percent": {"Mn 3d": 58, "O 2p": 27, "As 4p": 3, "As 4s": 2, "the rest": 10}}, "ground_state": {"method": "r²SCAN+U", "program": "our DFT code", "energy_above_hull_meV_per_atom": 0, "magnetic_order": "antiferromagnetic"}, "notes_on_the_results": {"notes": ["The highest energy at which Rb 4p holds most of the states is −8.68 eV, with no empty range between that and the next filled states.", "The remaining notes are on the crystal's structure and ground state.", "The electrons with a U may settle in several states, and this is the lowest that a search found in this cell."]}, "run_times": {"this_property": ["Our DFT code, r²SCAN+U single point with density of states (22 atoms, 60 k-points, 630-point k-mesh for the density of states, spin-polarised): 5.5 min on 16 vCPUs (AMD EPYC)."]}}